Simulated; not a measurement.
{"formula": "Ni2Ru2Ir5", "space_group": "P-1", "property": "Mössbauer parameters", "of": {"nucleus": "193Ir"}, "method": {"name": "r²SCAN", "program": "dft", "known_error": "These runs use's own PAW data, which differ from the ground state's."}, "notes": ["Spin–orbit coupling is left out, which can move the gradients at and beside Ir. In our tests it moved some heavy elements' by next to nothing, and Bi's in Bi₂Se₃ by over half."], "values": {"sites": {"Ir1": {"isomer_shift_mm_per_s": 0.85, "quadrupole_splitting_mm_per_s": -0.96, "Vzz_1e21_V_per_m2": -6.15, "asymmetry": 0.31, "Vzz_axis": "at 34° to its shortest bond (to Ru)"}, "Ir2": {"isomer_shift_mm_per_s": 0.57, "quadrupole_splitting_mm_per_s": -1.2, "Vzz_1e21_V_per_m2": -7.71, "asymmetry": 0.28, "Vzz_axis": "at 77° to its shortest bond (to Ni)"}, "Ir3": {"isomer_shift_mm_per_s": 0.55, "quadrupole_splitting_mm_per_s": -1.22, "Vzz_1e21_V_per_m2": -7.87, "asymmetry": 0.19, "Vzz_axis": "at 81° to its shortest bond (to Ir)"}}, "mean_isomer_shift_mm_per_s": 0.62}, "structure": {"cell": {"a": 4.589, "b": 4.589, "c": 7.047, "alpha": 71.39, "beta": 71.72, "gamma": 60.13}, "sites": [["Ni", "2i", 0.2236, 0.5563, 0.3315], ["Ru", "2i", 0.3338, 0.3334, 0.0036], ["Ir", "1a", 0, 0, 0], ["Ir", "2i", 0.1065, 0.7761, 0.6689], ["Ir", "2i", 0.4395, 0.1155, 0.667]], "relaxed_in": "r²SCAN", "starting_structure": "a calculated one from the Alexandria database"}, "ground_state": {"method": "r²SCAN", "program": "dft", "energy_above_hull_meV_per_atom": 56, "magnetic_order": "none"}, "notes_on_the_results": {"notes": ["The parameters are for atoms at rest. Velocities are for the γ ray of 73 keV. The splitting has the sign of eQVzz, for the ground level's tabulated quadrupole moment Q of +751 mb (Stone, IAEA, INDC(NDS)-0833, 2021). A site's number counts its element's sites in the structure's order.", "By Löwdin's projections in the DFT code, Ir1's d orbitals hold 7.84 electrons, and dxy + dx²−y² − (dxz + dyz)/2 − dz² is 0.00, with z along the axis of Vzz; Ir2's d orbitals hold 7.86 electrons, and dxy + dx²−y² − (dxz + dyz)/2 − dz² is −0.03, with z along the axis of Vzz; Ir3's d orbitals hold 7.87 electrons, and dxy + dx²−y² − (dxz + dyz)/2 − dz² is −0.03, with z along the axis of Vzz. These counts move charge from anions to cations, so they compare only between sites with like neighbours, and to about 0.03 electron. A positive imbalance makes Vzz more positive, but uneven p orbitals, which aren't counted, often outweigh it.", "The isomer shift is against Ir metal, from the density at the nucleus by a straight line that is fitted to the measured shifts of 7 sites. So few sites make the known error itself unsure, and five of them are complex ions, which we calculated in salts of our own choice."]}, "run_times": {"this_property": ["r²SCAN single point with electric field gradients (9 atoms, 3,420 k-points): 3.0 min on 16 vCPUs (Intel Xeon).", "r²SCAN single point with electric field gradients on a coarser k-mesh as a check (9 atoms, 1,568 k-points): 37 s on 16 vCPUs (Intel Xeon).", "r²SCAN single point (9 atoms, 792 k-points): 49 s on 16 vCPUs (Intel Xeon).", "Together these used 72 vCPU-minutes."]}}